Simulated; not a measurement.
{"formula": "CsNa8B21O36", "space_group": "I-4", "property": "point defect", "of": {"defect": "interstitial H"}, "method": {"name": "r²SCAN supercell at one k-point, searched from several starting structures in PBEsol, corrected for its size, and set against HSE06's band edges", "program": "VASP 6.6.1, with our DFT code for the band edges and the permittivity, and pydefect 0.10.1 for the correction", "known_error": "Hydrogen's levels were 0.07 eV from measured ones on average in eight semiconductors, though in wide gaps it came out deep where a shallow state is also seen; formation energies were 0.5 eV off for Schottky and Frenkel pairs, nearly all in halides, and a like calculation of neutral oxygen vacancies was 0.8 eV off."}, "notes": ["Charges from +1 to −1 were calculated, in a supercell of 132 atoms whose images lie 11.1 Å apart. There, at one mean-value k-point, away from Γ, VASP relaxed eleven defect structures with PBEsol, and then, with r²SCAN, the best at each charge that the defect held. A relaxation stops, often at its first step in the second functional, once it is predicted to gain under 4 meV more in the first or 8 meV in the second, and that gain is counted. One that runs out of steps may have up to 50 meV left. The size correction (after Kumagai and Oba) uses a static permittivity of 7.7 to 8.4 by axis.", "Only its likeliest places were calculated, so a lower one may have been missed. Only the nearest neighbours are listed, so longer bonds may be left out. HSE06 often makes so wide a gap too narrow, by a few tenths of an eV or, in the widest, by over 2 eV, so levels may lie further from one edge or both than is given, and one just inside the true gap may be missed. The edges' error also passes into the formation energies of charged states, and of those with a shallow or localised carrier.", "The remaining notes are on the crystal's structure and ground state.", "The gap in r²SCAN is typically 20 to 30% too narrow, by our tests."], "values": {"host_band_gap_eV": 6.55, "stable_charges": [1, -1], "transition_levels": [{"charges": "+1/-1", "above_valence_band_eV": 3.87, "below_conduction_band_eV": 2.69}], "formation_energy_with_fermi_level_at_valence_band_top_eV": {"+1": -2.06, "-1": 5.68}, "formation_energy_with_fermi_level_in_mid_gap_eV": 1.22, "growth_for_these_energies": {"favours_the_defect": "most", "chemical_potentials_from_elements_at_0_K_eV": {"H": -0.71}, "in_equilibrium_with": ["H₂ gas at 1000 K and 1 bar"]}}, "structure": {"cell": {"a": 15.045, "c": 6.599}, "sites": [["Cs", "2a", 0, 0, 0], ["Na", "8g", 0.1025, 0.3925, 0.9528], ["Na", "8g", 0.1734, 0.2119, 0.262], ["B", "2c", 0, 0.5, 0.25], ["B", "8g", 0.0177, 0.7851, 0.4811], ["B", "8g", 0.0463, 0.7374, 0.8413], ["B", "8g", 0.0878, 0.6135, 0.0722], ["B", "8g", 0.1044, 0.2131, 0.7226], ["B", "8g", 0.1182, 0.7688, 0.1728], ["O", "8g", 0.0258, 0.4225, 0.3735], ["O", "8g", 0.0414, 0.8021, 0.2892], ["O", "8g", 0.0501, 0.2436, 0.8709], ["O", "8g", 0.0559, 0.6407, 0.8878], ["O", "8g", 0.0708, 0.1952, 0.5305], ["O", "8g", 0.0722, 0.7503, 0.626], ["O", "8g", 0.1034, 0.7909, 0.9629], ["O", "8g", 0.1286, 0.6708, 0.2031], ["O", "8g", 0.193, 0.2024, 0.7541]], "relaxed_in": "r²SCAN", "starting_structure": "a calculated one from the Open Quantum Materials Database"}, "ground_state": {"method": "r²SCAN", "program": "our DFT code", "energy_above_hull_meV_per_atom": 0, "magnetic_order": "none"}, "notes_on_the_results": {"notes": ["Aligned by the mean electrostatic potential, HSE06's valence-band top lies 0.90 eV below r²SCAN's, and its conduction-band bottom 0.18 eV above r²SCAN's, whose gap is 5.48 eV with the supercell's settings. Unless it is said below, a deep level stays put while those edges move, so its depth changes by that edge's shift.", "The level (+1/−1) takes more than one electron at once (negative U), and there the charge 0 lies 1.41 eV higher.", "At a charge of +1, it has 1 O at 0.97 Å. At a charge of −1, it has 1 B at 1.24 Å.", "With the Fermi level at the valence-band top, the formation energy is 3.22 eV at a charge of 0. By these runs that charge is never stable.", "H₂ is taken as no richer than at 1000 K and 1 bar, and all else is at 0 K. Steam and hydrogen's other gaseous compounds are counted only as solids at 0 K, so in a crystal that hydrogen reduces easily the true formation energy is higher. With the Fermi level less than 2.06 eV above the valence-band top, or less than 0.88 eV below the conduction-band bottom, its energy is below zero, so it would form until it had pushed the Fermi level back."]}, "run_times": {"this_property": ["Our DFT code, r²SCAN single point (66 atoms, 24 k-points): 8 s on 16 vCPUs (AMD EPYC).", "Our DFT code, HSE06 single point (66 atoms, 3×3×3 k-mesh): 4.5 min on 32 vCPUs (Intel Xeon).", "Our DFT code, r²SCAN single point with band energies (66 atoms, 24 k-points, bands at 4 k-points): 14 s on 16 vCPUs (AMD EPYC).", "Our DFT code, r²SCAN DFPT Γ-point phonons, permittivity and Born charges with their ground state (66 atoms, 24 k-points): 1.9 h on 16 vCPUs (AMD EPYC).", "pydefect, finite-size charge corrections, 11 runs: 2 to 4 s each on 4 vCPUs, summing to 34 s.", "Its runs, timed or not, include those on the perfect crystal, and any on an element, but not those behind its hull of competing phases."]}}